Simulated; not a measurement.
{"title": "Diffusion of Mn through RhAl, by Rh vacancies", "series": ["Guests in RhAl, on the Rh site", "Mn in intermetallic compounds, on a host atom's site"], "method": "Plane-wave PAW DFT in our DFT code, in a neutral periodic cell of the ideal crystal, of fixed size, at 0 K, with no zero-point energy or spin–orbit coupling. The learned potential PET-OMat-S 1.0 proposed starting structures, and gives none of the values. r²SCAN relaxed them with quicker settings: a 2×2×2 k-mesh, a smearing of 0.2 eV, coarser grids, larger cores for a host's late metals, and plane waves that fade out around 390 eV. r²SCAN's energies are single points at those structures, on a 8×8×8 mesh (interpolated from a coarser one) with that cutoff at 510 eV and a search for lower electronic and magnetic states, and are extrapolated from a smearing of 0.1 eV to none. PBEsol, RPBE and optB86b-vdW gave single points on the coarse mesh, with spin only where r²SCAN has moments and with those structures stretched to each one's own lattice, and take r²SCAN's correction for the mesh.", "search": "The potential found 6 forms and tried 44 paths between them. r²SCAN then made 7 relaxations, screened the saddles that could matter by single points, and made 4 climbing-image elastic bands, from bent starts. No saddle's vibrations were calculated. The search allows one vacancy, within 5.4 Å of the guest, and at most one host atom on a wrong site, so it leaves out clusters of vacancies. This is diffusion through the perfect lattice, while in a real film grain boundaries are often much faster.", "definitions": "The migration barrier is the highest saddle of the lowest path found on which the guest can travel without end, over the defect's lowest form. The pair has to travel as a whole, so the vacancy must also get round the guest, or leave it and come back. A binding energy is positive where the two attract. The activation energies are the highest saddle over the lone guest on its site, with and without the cost of making the vacancy, and hold at low temperature while few guests are paired. But where a vacancy costs less than the binding energy, most guests on these sites are paired in equilibrium, so the one with equilibrium vacancies counts from the pair, and equals the migration barrier. Clusters aren't allowed for. A guest that prefers another sort of site has to pay that difference too. A removed host atom goes to a reservoir at either of two limits. Each is where the host meets that pure element (face-centred cubic Rh; face-centred cubic Al) or, if that comes first, where the other element's vacancies cost nothing. Each method has its own limits, which are named as in r²SCAN. These are outer bounds, which ignore antisites, the host's other compounds and any that the guest would form. A relaxation volume is by how much the defect would swell a free crystal, and directions are on the conventional cell's three axes.", "known_errors": "Against measurements, the main method's activation energies with equilibrium vacancies, taken at a pure element's chemical potential or midway between the two and not at these records' narrower limits, were 51% off on average (2.25 eV, and at worst 101% too high, for Mo in MoSi₂) for 10 cases in TiC, ZrC, NbC, NiAl, MoSi₂, TiSi₂, CoSi₂ and TiN, and 9 were too high. That misses our mark for the values. The other functionals erred alike. The cell's size and the search's limits explain a part. The rest, which wasn't tested, is probably that real samples are off stoichiometry, and diffuse by clusters of defects or along boundaries. So diffusion in a real film may be many decades faster. The barrier wasn't checked apart from the other terms. In tests, a final mesh 1.6 times as dense moved 9 barriers by 0.01 eV on average (0.4% of their size, and 0.03 eV at most), and 21 vacancies' formation energies by 0.03 eV on average (1.4% of their size, and 0.13 eV at most). Cells of twice the size moved 14 barriers by 0.09 eV on average (3.0% of their size, and 0.39 eV at most), and 12 vacancies' formation energies by 0.07 eV on average (2.3% of their size, and 0.29 eV at most). VASP in our DFT code's place moved 7 barriers by 0.01 eV on average (0.3% of their size, and 0.02 eV at most), and 4 vacancies' formation energies by 0.01 eV on average (0.3% of their size, and 0.02 eV at most). The search can miss a lower path or form. Of 53 routes that a test searched again, twice as hard and with other potentials, 4 ended with a saddle or a resting form over 0.1 eV lower, and 2 with one that much higher, by up to 23% of the barrier. Binding energies are less sure in proportion. The denser mesh moved 7 of them by 0.03 eV on average (9% of their size, and 0.06 eV at most), and the larger cells moved 10 by 0.04 eV (10%, and 0.14 eV at most).", "doubts": ["Some of these results are doubtful; see the notes after them."], "host": {"name": "RhAl", "structure": "CsCl type", "space_group": "Pm-3m (221)", "r²SCAN lattice constants, Å": [2.979, 2.979, 2.979], "r²SCAN bulk modulus, GPa": 213, "supercell": "108 sites, at least 12.64 Å from their images", "formation energy, eV per atom": {"r²SCAN": -1.16, "PBEsol": -1.09, "RPBE": -1.06, "optB86b-vdW": -1.07}, "r²SCAN mean Bader charges, e": {"Rh": -2.15, "Al": 2.15}, "r²SCAN chemical potentials, in eV from the pure elements'": {"Rh-rich (where Al vacancies cost nothing)": {"Rh": -0.2, "Al": -2.13}, "Al-rich (where Rh vacancies cost nothing)": {"Rh": -1.99, "Al": -0.34}}}, "values": {"migration barrier, eV": {"r²SCAN": 3.39, "PBEsol": 3.34, "RPBE": 3.01, "optB86b-vdW": 3.16}, "vacancy's formation energy, eV": {"against pure Rh": {"r²SCAN": 1.99, "PBEsol": 1.94, "RPBE": 1.82, "optB86b-vdW": 1.85}, "Rh-rich (where Al vacancies cost nothing)": {"r²SCAN": 1.78, "PBEsol": 1.94, "RPBE": 1.59, "optB86b-vdW": 1.73}, "Al-rich (where Rh vacancies cost nothing)": {"r²SCAN": 0.0, "PBEsol": 0.0, "RPBE": 0.0, "optB86b-vdW": 0.0}}, "activation energy with equilibrium vacancies, eV": {"Rh-rich (where Al vacancies cost nothing)": {"r²SCAN": 5.26, "PBEsol": 5.37, "RPBE": 4.68, "optB86b-vdW": 4.98}, "Al-rich (where Rh vacancies cost nothing)": {"r²SCAN": 3.48, "PBEsol": 3.43, "RPBE": 3.1, "optB86b-vdW": 3.25}}, "binding energy of the lowest pair, eV": {"r²SCAN": -0.09, "PBEsol": -0.09, "RPBE": -0.09, "optB86b-vdW": -0.1}, "activation energy at a fixed concentration of vacancies, eV": {"r²SCAN": 3.48, "PBEsol": 3.43, "RPBE": 3.1, "optB86b-vdW": 3.25}, "r²SCAN binding energy of a pair 5.16 Å apart, eV": -0.15, "the path's highest hop that moves the guest": {"in which": "an atom of Al moves 2.45 Å and the guest moves 2.41 Å", "its top over the lowest pair, eV": {"r²SCAN": 2.32, "PBEsol": 3.2, "RPBE": 2.62, "optB86b-vdW": 3.09}}, "directions": "That barrier is for travel in all three dimensions.", "agreement": "r²SCAN, PBEsol, RPBE and optB86b-vdW put the migration barrier from 3.01 to 3.39 eV, a spread of 11% of r²SCAN's value."}, "rates": {"about": "Each is log₁₀ of a rate in s⁻¹, as ν exp(−E/kT) with that functional's energy. ν is 4.1 THz, the frequency in a sine-shaped well of the limiting hop's r²SCAN height, length and mass. That leaves out the entropy and the number of equivalent hops, which can add two or more decades, and an error of 0.1 eV is 0.75 decades at 400 °C.", "one pair's passages over the highest saddle": {"100 °C": {"r²SCAN": -33.2, "PBEsol": -32.4, "RPBE": -28.0, "optB86b-vdW": -30.0}, "400 °C": {"r²SCAN": -12.8, "PBEsol": -12.4, "RPBE": -9.9, "optB86b-vdW": -11.0}, "800 °C": {"r²SCAN": -3.3, "PBEsol": -3.1, "RPBE": -1.5, "optB86b-vdW": -2.2}}}, "the lowest form, in r²SCAN": {"form": "The guest is on a site of Rh, 0.02 Å from its centre. Empty site: Rh (4.2 Å from the guest).", "guest's nearest atoms' distances, Å": {"Al": [2.51, 2.51, 2.51, 2.51, 2.53, 2.53, 2.53, 2.53], "Rh": [2.99, 2.99, 3.0, 3.0, 3.01, 3.01]}, "guest's Bader charge, e": -1.43, "guest's Bader volume, Å³": 17.3, "guest's moment, μB": 0.0, "relaxation volume, Å³": -6.8, "atoms around the guest (x y z from it, Å)": "Al 1.44 -1.45 -1.46; Al 1.44 1.45 -1.46; Al -1.46 1.45 1.44; Al -1.46 -1.45 1.44; Al -1.46 -1.45 -1.46; Al -1.46 1.45 -1.46; Al 1.49 -1.41 1.49; Al 1.49 1.41 1.49; Rh -0.05 0.00 2.99; Rh 2.99 0.00 -0.04; Rh -0.01 -3.00 -0.01; Rh -0.01 3.00 -0.01; Rh -3.01 0.00 -0.02; Rh -0.02 0.00 -3.01"}, "the highest saddle, in r²SCAN": {"on a hop in which": "an atom of Rh moves 3.05 Å", "that atom's nearest atoms' distances, Å": {"Al": [2.32, 2.32, 2.34, 2.34]}, "guest's nearest atoms' distances, Å": {"Al": [2.38, 2.49, 2.51, 2.51, 2.51, 2.54, 2.54, 2.56], "Rh": [2.97, 2.98, 2.98, 3.03, 3.03, 3.05]}, "guest's Bader charge, e": -1.64, "guest's Bader volume, Å³": 17.8, "guest's moment, μB": 0.0, "relaxation volume, Å³": -0.7, "atoms around the guest (x y z from it, Å)": "Al 1.33 1.46 1.32; Al -1.43 -1.45 -1.43; Al -1.43 1.48 -1.43; Al -1.43 -1.43 1.49; Al 1.49 -1.43 -1.43; Al 1.47 1.48 -1.45; Al -1.45 1.48 1.47; Al 1.52 -1.38 1.52; Rh 0.03 -2.97 0.03; Rh -2.98 0.02 0.02; Rh 0.03 0.02 -2.98; Rh 0.02 0.04 3.03; Rh 3.03 0.03 0.03; Rh 0.00 3.05 0.01"}, "path": {"about": "Energies here are r²SCAN's with the quicker settings, over form A, which is the lowest with the final ones. These hops can be repeated without end, and each round advances the guest by 2.11 Å along [0 1 -1] on average.", "forms": {"A": {"energy, eV": 0.0, "form": "The guest is on a site of Rh, 0.02 Å from its centre. Empty site: Rh (4.2 Å from the guest)."}, "B": {"energy, eV": 0.04, "form": "The guest is on a site of Rh, 0.0 Å from its centre. Empty site: Rh (5.2 Å from the guest)."}, "C": {"energy, eV": 1.46, "form": "The guest is on a site of Al, 0.16 Å from its centre. Empty or shared site: Rh (2.4 Å from the guest). An atom of Al (2.6 Å from the guest) stands on a site of Rh."}}, "hops": [{"from": "A", "to": "B", "in which": "an atom of Rh moves 3.05 Å", "top, eV": 3.32}, {"from": "B", "to": "A", "in which": "an atom of Rh moves 3.05 Å", "top, eV": 3.32}, {"from": "A", "to": "C", "in which": "an atom of Al moves 2.45 Å and the guest moves 2.41 Å", "top, eV": 2.32}, {"from": "C", "to": "C", "in which": "an atom of Al moves 2.35 Å and an atom of Al moves 2.35 Å", "top, eV": 2.64}, {"from": "C", "to": "A", "in which": "an atom of Al moves 2.45 Å and the guest moves 2.41 Å", "top, eV": 2.32}]}, "notes_on_the_results": {"doubts": ["A host atom's hop limits the path, and atoms can take wrong sites well under its top. Cycles with two host atoms on wrong sites weren't tried, so the barrier is an upper bound."]}, "run_times": ["r²SCAN relaxation of the perfect supercell, in our DFT code (108 atoms): 87 s on 16 vCPUs (AMD EPYC).", "r²SCAN single points at the full cutoff, on the fine mesh with a search for lower electronic states, and on the coarse mesh, in our DFT code, 7 runs (107 to 108 atoms): 31 to 63 s each on one H100.", "single points in PBEsol, RPBE, optB86b-vdW, in our DFT code, 4 runs (107 to 108 atoms): 10 to 37 s each on one H100.", "relaxations of a reference crystal or molecule in each functional, in our DFT code, 8 runs (1 to 2 atoms): 6 to 33 s each on 8 vCPUs (AMD EPYC, Intel Xeon).", "a search for forms and paths with the learned potential PET-OMat-S 1.0, which only proposes structures (107 atoms): 583 s on 8 vCPUs (AMD EPYC).", "a stretch of the search for the lowest path, which is many r²SCAN relaxations and elastic bands, in our DFT code (107 atoms): 157 s on one H100.", "a search for single sites' forms with the learned potential PET-OMat-S 1.0, which only proposes structures, 2 runs (107 to 108 atoms): 37 to 233 s each on 4 vCPUs (AMD EPYC).", "r²SCAN relaxations of one site, in our DFT code, 2 runs (107 to 108 atoms): 32 to 117 s each on 8 vCPUs (AMD EPYC, AMD EPYC 9755)."]}